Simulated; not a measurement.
{"material": "Y₀.₅Bi₀.₅GaO₃/SrSnO₃ on PbTiO₃(001)", "family": "junctions of perovskite oxides", "design": {"substrate": "PbTiO3", "face": "001", "first": "Y0.5Bi0.5GaO3", "second": "SrSnO3"}, "junction": "Y₀.₅Bi₀.₅GaO₃/SrSnO₃ on PbTiO₃(001)", "structure": "perovskite", "substrate": "PbTiO₃", "face": "(001)", "method": {"program": "dft", "version": "0.2.0 for most permittivities and relaxations of superlattices", "settings": "PAW at 520 eV. Each layer is relaxed in r²SCAN as a strained bulk crystal. Its band edges are those of a dielectric-dependent hybrid, which is PBE0 with its share of exact exchange set once to the inverse of the layer's electronic permittivity in r²SCAN. r²SCAN adds the shifts from a finer k-mesh and from spin–orbit coupling. The potentials at the atoms of an r²SCAN superlattice line up the two layers, whose middles are held while the interfaces relax, and the barriers are the mean of its two interfaces'."}, "check_against_measurements": {"summary": "The barrier for holes was compared with five measured junctions (Schafranek et al., 2011; Treske et al., 2015; Baniecki et al., 2017; Kim et al., 2019; Hoffmann et al., 2026), which are too few for a verdict. Two of the five are photoemission values that their authors think 0.3 and 0.4 eV too small, and two more junctions were left out since laboratories disagree. Its mean error was 0.58 eV in a value, more than the measured values' mean size of 0.34 eV, and 0.43 eV in a change between two junctions, which beats predicting no change (0.73 eV) only through one of the five. Two barriers calculated as 1.1 eV were measured as 0.16 and 0.30 eV, and one calculated as −0.54 eV as 0.15 eV. HSE06, which hadn't been chosen beforehand, did better on the same five, with 0.37 eV in a value and 0.16 eV in a change. The barrier for electrons did worse than predicting no change, with a mean error of 1.2 eV on six junctions, whose values were derived from valence offsets and gaps, or from tunnelling fits that their authors call underestimates (Kim et al., 2017 and 2019; Cho et al., 2021). Alloys and the gaps are unchecked.", "properties": {"barrier for holes": {"bar": "missed, with too few cases, an error in a change of 0.43 eV, against a bar of 0.35 and 0.73 for predicting no change, and an error in a value of 0.58 eV, against a bar of 0.17", "least_change_taken_as_resolved": "0.75 eV"}}, "failed": {"barrier for electrons": "an error in a change of 0.83 eV, against a bar of 0.13 and 0.27 for predicting no change"}}, "warnings": "An alloy is one small ordered cell, the interfaces are undoped, and the atoms don't vibrate. Whether a layer could be grown, or would relax its strain, separate or take another structure, is untested. Each bulk layer keeps a centre of inversion, so a ferroelectric is calculated unpolarised. The superlattice's free planes can polarise. In five junctions with a titanate, barring their moves in the plane changed the r²SCAN line-up by up to 0.05 eV. Relaxed in the DFT code's r²SCAN, eleven alloys' lattice constants lay from 0.1% below to 0.8% above the interpolated ones, so an alloy's strains can be out by that much. Two B cations in equal amounts are in rock-salt order, whose gap may be far from a random alloy's. The layers share an AO plane at one interface and a BO₂ plane at the other, and the barriers are the mean of the two. Those planes leave no charge even where the cations' valences differ, so any electron gas is left out.", "definitions": "The barrier for electrons is the second layer's conduction edge less the first's, and that for holes is the first's valence edge less the second's. Of the four methods, the last is the result, and the only one that the check against measurements speaks of. The substrate only sets the lattice in the plane. Strain is positive under tension, against a lattice that in an alloy is interpolated linearly between calculated ones.", "barriers_from_the_first_layer_into_the_second_eV": {"r²SCAN": {"electrons": -2.145, "holes": 1.087}, "HSE06": {"electrons": -2.172, "holes": 1.344}, "dielectric-dependent hybrid": {"electrons": -2.022, "holes": 1.674}, "that hybrid with spin–orbit coupling": {"electrons": -1.266, "holes": 1.669}}, "calculated_alignment": "staggered (type II)", "layers": [{"material": "Y₀.₅Bi₀.₅GaO₃", "is_an_ordered_model_of_an_alloy": true, "strains_along_the_cell_vectors_in_the_plane_percent": [2.47, 2.47], "principal_strains_in_the_plane_percent": [2.47, 2.47], "strain_along_the_growth_percent": -2.5, "mean_bonds_A": {"Ga–O": 2.012}, "mean_B_O_B_angles_degrees": {"in the plane": 149.6, "across the plane": 145.8}, "electronic_permittivity_r2scan": 5.13, "share_of_exact_exchange": 0.195, "orbitals_of_the_edges_r2scan": {"valence": {"O 2s": 0.007, "O 2p": 0.83, "Ga 4p": 0.006, "Y 4d": 0.007, "Bi 6s": 0.144}, "conduction": {"O 2s": 0.077, "O 2p": 0.103, "Ga 4p": 0.034, "Y 4d": 0.165, "Bi 6p": 0.618}}, "gap_eV": {"r²SCAN": 3.962, "HSE06": 4.677, "dielectric-dependent hybrid": 4.975, "that hybrid with spin–orbit coupling": 4.229}, "structure_before_relaxing_A": {"symbols": ["O", "O", "O", "O", "O", "O", "O", "O", "O", "O", "O", "O", "Ga", "Ga", "Ga", "Ga", "Y", "Bi", "Y", "Bi"], "cell": [[5.564, 0.0, 0.0], [0.0, 5.564, 0.0], [0.0, 0.0, 7.567498]], "positions": [[1.2519, 1.5301, -0.189192], [4.0339, 1.2519, 0.189192], [1.5301, 4.3121, -0.189192], [4.3121, 4.0339, 0.189192], [0.278193, 0.0, 1.891874], [2.503807, 2.782, 1.891874], [1.2519, 1.5301, 3.972941], [4.0339, 1.2519, 3.594557], [1.5301, 4.3121, 3.972941], [4.3121, 4.0339, 3.594557], [-0.278193, 0.0, 5.675623], [3.060193, 2.782, 5.675623], [0.0, 0.0, 0.0], [2.782, 2.782, 0.0], [0.0, 0.0, 3.783749], [2.782, 2.782, 3.783749], [2.782, 0.0, 1.891874], [0.0, 2.782, 1.891874], [2.782, 0.0, 5.675623], [0.0, 2.782, 5.675623]]}, "structure_after_relaxing_A": {"symbols": ["O", "O", "O", "O", "O", "O", "O", "O", "O", "O", "O", "O", "Ga", "Ga", "Ga", "Ga", "Y", "Bi", "Y", "Bi"], "cell": [[5.564, 0.0, 0.0], [0.0, 5.564, 0.0], [0.0, 0.0, 7.487075]], "positions": [[1.15681, 1.621511, 7.099924], [3.867251, 1.101009, 0.373595], [1.696749, 4.462991, 7.113479], [4.40719, 3.942489, 0.387151], [0.576366, 0.11582, 1.871769], [2.262138, 2.996659, 1.871769], [1.15681, 1.621511, 4.130688], [3.867251, 1.101009, 3.369942], [1.696749, 4.462991, 4.117133], [4.40719, 3.942489, 3.356386], [4.987634, -0.11582, 5.615306], [3.301862, 2.567341, 5.615306], [-0.0, 0.0, 0.0], [2.782, 2.782, 0.0], [-0.0, 0.0, 3.743537], [2.782, 2.782, 3.743537], [2.825563, -0.307187, 1.871769], [-0.076675, 2.527317, 1.871769], [2.738437, 0.307187, 5.615306], [0.076675, 3.036683, 5.615306]]}}, {"material": "SrSnO₃", "is_an_ordered_model_of_an_alloy": false, "strains_along_the_cell_vectors_in_the_plane_percent": [-2.78, -2.78], "principal_strains_in_the_plane_percent": [-2.78, -2.78], "strain_along_the_growth_percent": 3.06, "mean_bonds_A": {"Sn–O": 2.042}, "mean_B_O_B_angles_degrees": {"in the plane": 153.7, "across the plane": 180.0}, "electronic_permittivity_r2scan": 3.92, "share_of_exact_exchange": 0.255, "orbitals_of_the_edges_r2scan": {"valence": {"O 2p": 0.986, "Sr 4p": 0.009}, "conduction": {"O 2s": 0.257, "O 2p": 0.146, "Sn 5s": 0.509, "Sr 4s": 0.007, "Sr 5s": 0.081}}, "gap_eV": {"r²SCAN": 2.905, "HSE06": 3.849, "dielectric-dependent hybrid": 4.627, "that hybrid with spin–orbit coupling": 4.632}, "structure_before_relaxing_A": {"symbols": ["O", "O", "O", "O", "O", "O", "O", "O", "O", "O", "O", "O", "Sn", "Sn", "Sn", "Sn", "Sr", "Sr", "Sr", "Sr"], "cell": [[5.564, 0.0, 0.0], [0.0, 5.564, 0.0], [0.0, 0.0, 8.231996]], "positions": [[1.2519, 1.5301, -0.205788], [4.0339, 1.2519, 0.205788], [1.5301, 4.3121, -0.205788], [4.3121, 4.0339, 0.205788], [0.278216, 0.0, 2.057999], [2.503784, 2.782, 2.057999], [1.5301, 1.2519, 4.321787], [4.3121, 1.5301, 3.91021], [1.2519, 4.0339, 4.321787], [4.0339, 4.3121, 3.91021], [-0.278216, 0.0, 6.173997], [3.060216, 2.782, 6.173997], [0.0, 0.0, 0.0], [2.782, 2.782, 0.0], [0.0, 0.0, 4.115998], [2.782, 2.782, 4.115998], [2.782, 0.0, 2.057999], [0.0, 2.782, 2.057999], [2.782, 0.0, 6.173997], [0.0, 2.782, 6.173997]]}, "structure_after_relaxing_A": {"symbols": ["O", "O", "O", "O", "O", "O", "O", "O", "O", "O", "O", "O", "Sn", "Sn", "Sn", "Sn", "Sr", "Sr", "Sr", "Sr"], "cell": [[5.564, 0.0, 0.0], [0.0, 5.564, 0.0], [0.0, -0.000252, 8.341601]], "positions": [[1.066436, 1.715319, 8.342431], [3.848436, 1.066429, -0.00083], [1.715564, 4.497319, 8.342431], [4.497564, 3.848429, -0.00083], [-0.000684, -6.3e-05, 2.0854], [2.782684, 2.781937, 2.0854], [1.715564, 1.066303, 4.16997], [4.497564, 1.715445, 4.171631], [1.066436, 3.848303, 4.16997], [3.848436, 4.497445, 4.171631], [5.564684, -0.000189, 6.256201], [2.781316, 2.781811, 6.256201], [-0.0, 0.0, -0.0], [2.782, 2.782, -0.0], [-0.0, -0.000126, 4.170801], [2.782, 2.781874, 4.170801], [2.781908, -6.3e-05, 2.0854], [9.2e-05, 2.781937, 2.0854], [2.782092, -0.000189, 6.256201], [-9.2e-05, 2.781811, 6.256201]]}}], "superlattice": {"thicknesses_A": {"SrSnO₃": 22.9, "Y₀.₅Bi₀.₅GaO₃": 24.3}, "atoms_held": [1, 3, 6, 8, 11, 14, 17, 20, 23, 26, 29, 31, 34, 36, 39, 42, 45, 48, 51, 53, 56, 59, 63, 66, 70, 73, 76, 79, 82, 85, 89, 92, 95, 98, 102, 105, 108, 111, 115, 118], "structure_before_relaxing_A": {"symbols": ["O", "O", "O", "O", "O", "O", "O", "O", "O", "O", "O", "O", "O", "O", "O", "O", "O", "O", "O", "O", "O", "O", "O", "O", "O", "O", "O", "O", "O", "O", "O", "O", "O", "Sn", "Sn", "Sn", "Sn", "Sn", "Sn", "Sn", "Sn", "Sn", "Sn", "Sn", "Sr", "Sr", "Sr", "Sr", "Sr", "Sr", "Sr", "Sr", "Sr", "Sr", "Sr", "O", "O", "O", "O", "O", "O", "O", "O", "O", "O", "O", "O", "O", "O", "O", "O", "O", "O", "O", "O", "O", "O", "O", "O", "O", "O", "O", "O", "O", "O", "O", "O", "O", "O", "O", "O", "O", "O", "O", "Ga", "Ga", "Ga", "Ga", "Ga", "Ga", "Ga", "Ga", "Ga", "Ga", "Ga", "Ga", "Ga", "Y", "Y", "Y", "Bi", "Bi", "Bi", "Y", "Y", "Y", "Y", "Bi", "Bi", "Bi"], "cell": [[5.564, 0.0, 0.0], [0.0, 5.564, 0.0], [0.0, -0.000693, 47.272396]], "positions": [[1.066436, 1.715571, 0.00083], [1.066436, 1.715319, 8.342431], [1.066436, 1.715067, 16.684032], [3.848436, 1.066177, 8.340771], [3.848436, 1.065925, 16.682372], [1.715564, 4.497571, 0.00083], [1.715564, 4.497319, 8.342431], [1.715564, 4.497067, 16.684032], [4.497564, 3.848177, 8.340771], [4.497564, 3.847925, 16.682372], [5.563316, 5.563937, 2.0854], [5.563316, 5.563685, 10.427001], [5.563316, 5.563433, 18.768602], [2.782684, 2.781937, 2.0854], [2.782684, 2.781685, 10.427001], [2.782684, 2.781433, 18.768602], [1.715564, 1.066303, 4.16997], [1.715564, 1.066051, 12.511571], [1.715564, 1.065799, 20.853172], [4.497564, 1.715445, 4.171631], [4.497564, 1.715193, 12.513232], [4.497564, 1.714941, 20.854833], [1.066436, 3.848303, 4.16997], [1.066436, 3.848051, 12.511571], [1.066436, 3.847799, 20.853172], [3.848436, 4.497445, 4.171631], [3.848436, 4.497193, 12.513232], [3.848436, 4.496941, 20.854833], [0.000684, 5.563811, 6.256201], [0.000684, 5.563559, 14.597802], [2.781316, 2.781811, 6.256201], [2.781316, 2.781559, 14.597802], [2.781316, 2.781307, 22.939403], [0.0, 0.0, -0.0], [0.0, 5.563748, 8.341601], [0.0, 5.563496, 16.683202], [2.782, 2.781748, 8.341601], [2.782, 2.781496, 16.683202], [0.0, 5.563874, 4.170801], [0.0, 5.563622, 12.512402], [0.0, 5.56337, 20.854003], [2.782, 2.781874, 4.170801], [2.782, 2.781622, 12.512402], [2.782, 2.78137, 20.854003], [2.781908, 5.563937, 2.0854], [2.781908, 5.563685, 10.427001], [2.781908, 5.563433, 18.768602], [9.2e-05, 2.781937, 2.0854], [9.2e-05, 2.781685, 10.427001], [9.2e-05, 2.781433, 18.768602], [2.782092, 5.563811, 6.256201], [2.782092, 5.563559, 14.597802], [5.563908, 2.781811, 6.256201], [5.563908, 2.781559, 14.597802], [5.563908, 2.781307, 22.939403], [1.15681, 1.620818, 24.424021], [1.15681, 1.620818, 31.911096], [1.15681, 1.620818, 39.398171], [3.867251, 1.100316, 25.184767], [3.867251, 1.100316, 32.671842], [3.867251, 1.100316, 40.158917], [3.867251, 1.101009, 0.373595], [1.696749, 4.462298, 24.437576], [1.696749, 4.462298, 31.924651], [1.696749, 4.462298, 39.411726], [4.40719, 3.941796, 25.198323], [4.40719, 3.941796, 32.685398], [4.40719, 3.941796, 40.172473], [4.40719, 3.942489, 0.387151], [0.576366, 0.115127, 26.682941], [0.576366, 0.115127, 34.170016], [0.576366, 0.115127, 41.657091], [2.262138, 2.995966, 26.682941], [2.262138, 2.995966, 34.170016], [2.262138, 2.995966, 41.657091], [1.15681, 1.620818, 28.94186], [1.15681, 1.620818, 36.428935], [1.15681, 1.620818, 43.91601], [3.867251, 1.100316, 28.181114], [3.867251, 1.100316, 35.668189], [3.867251, 1.100316, 43.155264], [1.696749, 4.462298, 28.928305], [1.696749, 4.462298, 36.41538], [1.696749, 4.462298, 43.902455], [4.40719, 3.941796, 28.167558], [4.40719, 3.941796, 35.654633], [4.40719, 3.941796, 43.141708], [4.987634, 5.447487, 22.939403], [4.987634, 5.447487, 30.426478], [4.987634, 5.447487, 37.913553], [4.987634, 5.447487, 45.400628], [3.301862, 2.566648, 30.426478], [3.301862, 2.566648, 37.913553], [3.301862, 2.566648, 45.400628], [0.0, 5.563307, 24.811172], [0.0, 5.563307, 32.298247], [0.0, 5.563307, 39.785322], [2.782, 2.781307, 24.811172], [2.782, 2.781307, 32.298247], [2.782, 2.781307, 39.785322], [2.782, 2.782, 0.0], [0.0, 5.563307, 28.554709], [0.0, 5.563307, 36.041784], [0.0, 5.563307, 43.528859], [2.782, 2.781307, 28.554709], [2.782, 2.781307, 36.041784], [2.782, 2.781307, 43.528859], [2.825563, 5.25612, 26.682941], [2.825563, 5.25612, 34.170016], [2.825563, 5.25612, 41.657091], [5.487325, 2.526624, 26.682941], [5.487325, 2.526624, 34.170016], [5.487325, 2.526624, 41.657091], [2.738437, 0.306494, 22.939403], [2.738437, 0.306494, 30.426478], [2.738437, 0.306494, 37.913553], [2.738437, 0.306494, 45.400628], [0.076675, 3.03599, 30.426478], [0.076675, 3.03599, 37.913553], [0.076675, 3.03599, 45.400628]]}, "structure_after_relaxing_A": {"symbols": ["O", "O", "O", "O", "O", "O", "O", "O", "O", "O", "O", "O", "O", "O", "O", "O", "O", "O", "O", "O", "O", "O", "O", "O", "O", "O", "O", "O", "O", "O", "O", "O", "O", "Sn", "Sn", "Sn", "Sn", "Sn", "Sn", "Sn", "Sn", "Sn", "Sn", "Sn", "Sr", "Sr", "Sr", "Sr", "Sr", "Sr", "Sr", "Sr", "Sr", "Sr", "Sr", "O", "O", "O", "O", "O", "O", "O", "O", "O", "O", "O", "O", "O", "O", "O", "O", "O", "O", "O", "O", "O", "O", "O", "O", "O", "O", "O", "O", "O", "O", "O", "O", "O", "O", "O", "O", "O", "O", "O", "Ga", "Ga", "Ga", "Ga", "Ga", "Ga", "Ga", "Ga", "Ga", "Ga", "Ga", "Ga", "Ga", "Y", "Y", "Y", "Bi", "Bi", "Bi", "Y", "Y", "Y", "Y", "Bi", "Bi", "Bi"], "cell": [[5.564, 0.0, 0.0], [0.0, 5.564, 0.0], [0.0, -0.000693, 47.272396]], "positions": [[1.192516, 1.65527, -0.262324], [1.066436, 1.715319, 8.342431], [1.058017, 1.721109, 16.650143], [3.848436, 1.066177, 8.340771], [3.855436, 1.081926, 16.731609], [1.703299, 4.467252, -0.264603], [1.715564, 4.497319, 8.342431], [1.716696, 4.50596, 16.65818], [4.497564, 3.848177, 8.340771], [4.478634, 3.864905, 16.711167], [5.773712, 5.599338, 2.111778], [5.563316, 5.563685, 10.427001], [5.676595, 5.535508, 18.783565], [2.568282, 2.835207, 2.069715], [2.782684, 2.781685, 10.427001], [2.639086, 2.765882, 18.780969], [1.718907, 1.060273, 4.250344], [1.715564, 1.066051, 12.511571], [1.699869, 1.041686, 21.13256], [4.473567, 1.686163, 4.103087], [4.497564, 1.715193, 12.513232], [4.47712, 1.711591, 20.63914], [1.06017, 3.842879, 4.263274], [1.066436, 3.848051, 12.511571], [1.037785, 3.840688, 20.928302], [3.875599, 4.47149, 4.101412], [3.848436, 4.497193, 12.513232], [3.755834, 4.552352, 20.836823], [-0.055648, 5.578089, 6.263697], [0.000684, 5.563559, 14.597802], [2.838073, 2.791917, 6.252603], [2.781316, 2.781559, 14.597802], [3.09514, 2.566925, 22.883621], [-0.030942, 0.03457, 0.084709], [0.0, 5.563748, 8.341601], [0.002819, 5.569356, 16.689183], [2.782, 2.781748, 8.341601], [2.769008, 2.787839, 16.687195], [0.012753, 5.557081, 4.191181], [0.0, 5.563622, 12.512402], [-0.039772, 5.564041, 20.874246], [2.768568, 2.77653, 4.151601], [2.782, 2.781622, 12.512402], [2.776678, 2.792868, 20.865319], [2.765341, 5.530036, 2.096019], [2.781908, 5.563685, 10.427001], [2.754366, 5.599537, 18.795862], [0.030222, 2.749593, 2.123667], [9.2e-05, 2.781685, 10.427001], [0.013347, 2.81281, 18.736682], [2.799429, 5.539075, 6.257383], [2.782092, 5.563559, 14.597802], [5.543327, 2.755763, 6.26156], [5.563908, 2.781559, 14.597802], [5.549193, 2.83335, 22.936411], [1.24042, 1.531361, 24.516368], [1.15681, 1.620818, 31.911096], [1.167983, 1.616822, 39.386968], [3.912808, 1.085679, 25.095544], [3.867251, 1.100316, 32.671842], [3.882127, 1.11842, 40.171925], [3.834919, 1.123181, 0.230557], [1.732387, 4.443589, 24.427364], [1.696749, 4.462298, 31.924651], [1.69515, 4.459857, 39.404084], [4.411886, 3.935352, 25.12596], [4.40719, 3.941796, 32.685398], [4.397708, 3.956751, 40.183954], [4.483313, 3.847815, 0.248637], [0.582998, 0.078213, 26.69836], [0.576366, 0.115127, 34.170016], [0.593587, 0.11482, 41.638945], [2.275363, 3.000017, 26.68091], [2.262138, 2.995966, 34.170016], [2.268977, 3.006999, 41.661443], [1.160659, 1.616639, 28.928007], [1.15681, 1.620818, 36.428935], [1.186109, 1.595321, 43.943029], [3.877918, 1.097357, 28.149269], [3.867251, 1.100316, 35.668189], [3.898139, 1.118869, 43.156605], [1.704136, 4.449842, 28.941088], [1.696749, 4.462298, 36.41538], [1.728776, 4.492552, 43.893527], [4.415056, 3.930572, 28.148126], [4.40719, 3.941796, 35.654633], [4.438679, 3.936488, 43.163457], [5.127085, 5.554048, 22.904566], [4.988026, 5.447289, 30.420686], [4.987634, 5.447487, 37.913553], [5.009114, 5.433473, 45.353123], [3.306215, 2.55616, 30.421843], [3.301862, 2.566648, 37.913553], [3.269181, 2.614053, 45.398664], [0.091113, 5.508405, 24.80595], [0.0, 5.563307, 32.298247], [0.0089, 5.568844, 39.779221], [2.742747, 2.760387, 24.798235], [2.782, 2.781307, 32.298247], [2.770518, 2.788359, 39.785166], [2.825365, 2.830673, 0.114919], [0.00671, 5.54602, 28.552532], [0.0, 5.563307, 36.041784], [0.043465, 5.567406, 43.49175], [2.80078, 2.779802, 28.548254], [2.782, 2.781307, 36.041784], [2.733435, 2.798364, 43.534292], [2.855822, 5.250422, 26.655319], [2.825563, 5.25612, 34.170016], [2.836404, 5.266789, 41.670802], [5.515058, 2.496342, 26.645703], [5.487325, 2.526624, 34.170016], [5.446936, 2.534219, 41.657256], [2.868384, 0.240687, 23.057567], [2.740385, 0.300562, 30.425546], [2.738437, 0.306494, 37.913553], [2.72735, 0.356517, 45.410826], [0.089867, 3.026776, 30.411659], [0.076675, 3.03599, 37.913553], [-0.047266, 3.0472, 45.423363]]}}, "run_times": ["r²SCAN relaxation of a strained layer in the DFT code, 4 runs (20 atoms): 32 to 46 s each on 16 vCPUs (AMD EPYC, Intel Xeon).", "r²SCAN bands and permittivity of a strained layer in the DFT code, 2 runs (20 atoms): 99 to 119 s each on 16 vCPUs (Intel Xeon).", "r²SCAN, HSE06, dielectric-dependent hybrid and spin–orbit levels of a strained layer in the DFT code, 2 runs (20 atoms): 140 to 152 s each on 16 vCPUs (AMD EPYC).", "r²SCAN relaxation of the superlattice (120 atoms): 266 s on 16 vCPUs (AMD EPYC)."]}